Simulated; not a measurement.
{"step": "CH3CH2CH2CH2* → CH3CH2CH2CH* + H*", "face": "NbSi₂(10-12)", "about": "Part of a network of reactions for the thermal atomic layer deposition of NbSi2 on itself. The slab was cut from the crystal at rev-vdW-DF2's lattice (a = 4.810, c = 6.607 Å), and is 7.6 Å thick, with its lowest 52% of atoms held and Si outermost. In rev-vdW-DF2 it had the lowest surface energy, by only 1 to 3%, of 24 endings of 6 low-index faces that aren't polar, each in its smallest cell, at chemical potentials midway between those of the film's equilibria with its two neighbouring solids. In rev-vdW-DF2's tests of this slab with Cl, CO and an adatom, a finer k-mesh than the energies' moved an energy of adsorption by up to 0.006 eV (0.5%), a wider cell (where the site was the same) by 0.01 eV (1.0%), and more held layers by 0.03 eV (2.5%), where the percentages are of those energies' mean size.", "method": "Plane-wave PAW DFT in our DFT code. rev-vdW-DF2 made the structures and vibrations, from starts that learned potentials proposed, and r²SCAN+rVV10, optB88-vdW and RPBE are single points on those structures. optB88-vdW is close kin to rev-vdW-DF2, so their agreement shows little, and RPBE has no dispersion, so it binds large fragments too weakly. A star marks what is adsorbed. Each fragment is alone in its cell on a clean face, where a film that grows is crowded and rough. Energies are electronic, with no zero-point energy unless they say so. The slab is Nb27Si60, with its lowest 45 atoms held, in a cell of 1.53 nm² by 25 Å, with a dipole correction. Its k-mesh is 2×2 shifted for structures and 3×3 shifted for energies, which are extrapolated from a Gaussian smearing of 0.2 eV. Each energy had a search for lower electronic states. rev-vdW-DF2's also tested for a magnet, and the other methods have spin only where it found one. Wavenumbers are with the slab held still, so by the reduced mass the stretch of a bond to one of its atoms is too low, by up to about half where that atom is much the lighter. Reactants and products are each at their lowest found, and apart, from runs that aren't among those timed here. Atoms count as bonded within 1.22 times the sum of their covalent radii plus 0.1 Å, and hollows of different stacking aren't told apart.", "search": "The learned potential PET-MAD began 18 scans and 40 guesses with the bonds half made, and refined the lowest, which it also tried at 24 other places. Another learned potential climbed from 32 copies of the lowest tops. DFT tried 4 of the lowest paths, and a lower one may exist. Moves between sites and conformers are taken to be faster than the step. One calculator jumped between all these structures, which is the likely cause of any warning on its trajectory's energy.", "known_errors": ["Against 15 barriers of small molecules on Ru, Rh, Ir and NiAl, derived from measurements (three are those of functionals that match molecular beams, one of them RPBE), the mean absolute error was 0.41 eV (46% of the mean size) in rev-vdW-DF2, 0.50 (55%) in r²SCAN+rVV10, 0.35 (39%) in optB88-vdW and 0.16 (18%) in RPBE. On average rev-vdW-DF2 put the 7 from the gas 0.56 eV (77%) too low, the 5 splittings on the surface 0.29 eV (31%) too low and the 3 recombinations 0.28 eV (22%) too high. In rev-vdW-DF2, 29 differences between them of over 0.2 eV (0.87 on average) were 58% off, and 86% had the right sign. So rev-vdW-DF2 missed our pass mark (0.2 eV and 25%, with differences under 50% off and 85% right in sign). RPBE met it. Trends between faces are barely tested. No measured case had a halogen, a precursor or a large ligand, or was on Mo or a silicide.", "A random 162 steps were searched again on PET-MAD alone, about three times as hard and from another seed. In rev-vdW-DF2 its top was over 0.1 eV lower (about 14% of a typical barrier) in 24, and that much higher in 11. Only 10 of the lower ones were converged saddles that lead to the products, and those were at most 0.5 eV lower.", "As a test of the program alone, VASP made r²SCAN+rVV10 single points on the same structures for 1099 steps of smaller fragments without spin. Its barriers differed from our DFT code's by a mean 0.004 eV (0.6% of their mean size), and by at most 0.03."], "outcome": "The top is a saddle that was converged on DFT's forces, with a negative curvature along its mode. DFT relaxations from its two sides gave the structures before and after it. Those could stop at 0.05 eV/Å, so either may be a shelf and no true minimum.", "top_above_the_reactants_eV": {"rev-vdW-DF2": 0.89, "r²SCAN+rVV10": 0.93, "optB88-vdW": 0.92, "RPBE": 0.94, "range": "0.05 eV, 5% of their mean size (0.04 eV without RPBE)"}, "reaction_energy_eV": {"rev-vdW-DF2": 0.08, "r²SCAN+rVV10": 0.07, "optB88-vdW": 0.09, "RPBE": 0.37, "range": "0.30 eV, 197% of their mean size (0.02 eV without RPBE)", "signs": "agree"}, "rates": {"about": "By transition-state theory, at kT/h over the highest in free energy of the top and the two sides, with no tunnelling, diffusion or count of equivalent paths. Where two fragments meet, a constant is per site, and is to be multiplied by both coverages. The adsorbate's atoms vibrate harmonically on a rigid slab, with imaginary modes and those under 50 cm⁻¹ raised to that, which understates the entropy of what is loosely bound.", "°C": [200, 300, 400], "forward": {"rev-vdW-DF2_zero_point_change_to_the_top_eV": -0.15, "rev-vdW-DF2_prefactor_over_the_top_at_300_°C_per_s": "6.0e+12", "log10_rate_constant_per_s": {"rev-vdW-DF2": [4.8, 6.3, 7.3], "r²SCAN+rVV10": [4.4, 6.0, 7.0], "optB88-vdW": [4.5, 6.0, 7.1], "RPBE": [4.3, 5.8, 6.9], "range": [0.5, 0.5, 0.4], "range_without_RPBE": [0.4, 0.3, 0.3]}}, "backward": {"rev-vdW-DF2_zero_point_change_to_the_top_eV": -0.03, "rev-vdW-DF2_prefactor_over_the_top_at_300_°C_per_s": "1.5e+13", "log10_rate_constant_per_s": {"rev-vdW-DF2": [4.8, 6.3, 7.4], "r²SCAN+rVV10": [4.3, 5.9, 7.1], "optB88-vdW": [4.6, 6.1, 7.2], "RPBE": [7.3, 8.4, 9.2], "range": [3.0, 2.5, 2.1], "range_without_RPBE": [0.5, 0.4, 0.3]}}}, "in_rev-vdW-DF2": {"apart": {"CH3CH2CH2CH2*": "C to 1 Nb and 1 Si; H to 1 Nb", "CH3CH2CH2CH*": "C to 1 Nb and 2 Si; H to 1 Nb", "H*": "H to 1 Nb and 1 Si"}, "along_the_path": {"before": {"eV_against_the_top_on_the_structures_mesh": -0.77, "parting_C1–H2_Å": 1.14, "bonded": "C to 1 Nb and 1 Si; H to 1 Nb"}, "top": {"eV_against_the_top_on_the_structures_mesh": 0.0, "parting_C1–H2_Å": 1.8, "bonded": "C to 1 Nb and 1 Si; H to 1 Nb and 1 Si"}, "after": {"eV_against_the_top_on_the_structures_mesh": -0.03, "parting_C1–H2_Å": 2.14, "bonded": "C to 1 Nb and 1 Si; H to 1 Nb and 1 Si"}}, "at_the_top": {"bonds_to_the_slab_Å": {"C1–Si(s)": [1.84], "C1–Nb(s)": [2.51], "H2–Si(s)": [1.81], "H2–Nb(s)": [1.89]}, "own_bonds_Å": {"C1–C4": 1.52, "C4–C7": 1.53, "C7–C10": 1.53}, "bader_charge_e": -1.17, "bader_charges_e": {"C1": -0.95, "C4": 0.06, "C7": 0.06, "C10": 0.03}, "work_function_eV": {"clean": 4.98, "with_it": 4.68}, "d_band_centre_of_the_bonded_atoms_when_clean_eV": 0.64, "largest_move_of_a_slab_atom_Å": 0.23, "wavenumbers_cm-1": "575i 35 50 110 136 206 218 250 339 417 597 690 725 842 868 939 999 1028 1058 1076 1179 1231 1267 1288 1324 1365 1410 1434 1442 1448 1453 2885 2911 2925 2939 2946 2966 2997 3011", "structure_Å": "C1 0.00 0.00 1.33; H2 -0.35 1.69 0.83; H3 0.92 0.52 1.64; C4 -0.89 -0.37 2.50; H5 -0.28 -0.93 3.24; H6 -1.69 -1.06 2.18; C7 -1.53 0.83 3.22; H8 -0.73 1.52 3.54; H9 -2.14 1.39 2.49; C10 -2.38 0.41 4.41; H11 -1.79 -0.14 5.15; H12 -2.83 1.28 4.91; H13 -3.20 -0.25 4.08; Nb(s) -1.18 0.92 -0.69; Si(s) 0.34 -1.18 -0.04; Si(s) -0.27 3.33 0.05"}}, "run_times": ["a search for a fragment's poses with the learned potential PET-MAD (100 atoms): 814 s on 16 vCPUs (Intel Xeon).", "a search for a step's saddles with the learned potential PET-MAD (100 atoms): 1,355 s on 16 vCPUs (Intel Xeon).", "rev-vdW-DF2 search for a saddle and its ends in our DFT code, with the learned potential PET-MAD choosing the steps, 2 runs (100 atoms): 449 to 761 s each on 16 vCPUs (AMD EPYC, Intel Xeon).", "rev-vdW-DF2 relaxation of a slab in our DFT code (87 atoms): 33 s on 16 vCPUs (AMD EPYC).", "rev-vdW-DF2 single point on a slab in our DFT code, with a search for lower electronic states, 3 runs (87 to 100 atoms): 16 to 317 s each on 16 vCPUs (AMD EPYC, Intel Xeon).", "r²SCAN+rVV10 single point on a slab in our DFT code, with a search for lower electronic states, 2 runs (87 to 100 atoms): 89 to 155 s each on 16 vCPUs (AMD EPYC).", "optB88-vdW single point on a slab in our DFT code, with a search for lower electronic states, 2 runs (87 to 100 atoms): 48 to 154 s each on 16 vCPUs (AMD EPYC, Intel Xeon).", "RPBE single point on a slab in our DFT code, with a search for lower electronic states, 2 runs (87 to 100 atoms): 24 to 116 s each on 16 vCPUs (AMD EPYC, Intel Xeon).", "searches for saddles and their ends with a learned potential, and not DFT (100 atoms): 17 s on one shared H100.", "rev-vdW-DF2 force constants of an adsorbate by finite differences in our DFT code, 3 runs (100 atoms): 354 to 445 s each on 16 vCPUs (AMD EPYC)."]}